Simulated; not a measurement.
{"formula": "MgZnSi2P4", "space_group": "I-4", "property": "effective masses", "method": {"name": "r²SCAN without spin–orbit coupling or phonons, as the bare bands' conductivity masses, averaged over each edge's carriers at 300 K", "program": "The DFT code and BoltzTraP2 26.3.1", "known_error": "In our tests against HSE06 with spin–orbit coupling, r²SCAN's mean masses were 8% off for the electrons of 12 semiconductors and 13% off for the holes of nine, which were mostly too light."}, "notes": ["A carrier's mass is the harmonic mean over directions.", "The distance to the next band is the least at one k-point, among the states within 0.1 eV of the edge.", "The remaining notes are on the crystal's structure and ground state.", "The gap in r²SCAN is typically 20 to 30% too narrow, by our tests."], "values": {"electron_mass_mₑ": 0.36, "electron_masses_by_direction_mₑ": {"in the ab plane": 0.3, "along c": 0.57}, "electron_density_of_states_mass_mₑ": 0.36, "effective_density_of_conduction_states_at_300_K_per_cm3": 5.4e+18, "conduction_bottom_at": "Γ", "distance_to_the_next_conduction_band_eV": 0.7, "hole_mass_mₑ": 0.54, "hole_masses_by_direction_mₑ": {"in the ab plane": 0.6, "along c": 0.45}, "hole_density_of_states_mass_mₑ": 0.56, "effective_density_of_valence_states_at_300_K_per_cm3": 1.1e+19, "valence_top_at": "Γ", "distance_to_the_next_valence_band_eV": 0.1}, "structure": {"cell": {"a": 5.526, "c": 10.43}, "sites": [["Mg", "2a", 0, 0, 0], ["Zn", "2c", 0, 0.5, 0.25], ["Si", "2b", 0, 0, 0.5], ["Si", "2d", 0, 0.5, 0.75], ["P", "8g", 0.2201, 0.2414, 0.6288]], "relaxed_in": "r²SCAN", "starting_structure": "a calculated one from the Open Quantum Materials Database"}, "ground_state": {"method": "r²SCAN", "program": "dft", "energy_above_hull_meV_per_atom": 16, "magnetic_order": "none"}, "run_times": {"this_property": ["r²SCAN single point with band energies, 2 runs (8 atoms, 4×4×4 k-mesh): 7 s (bands at 67 k-points) and 11 s (bands at 103 k-points) on 4 vCPUs (AMD EPYC).", "r²SCAN single point with band energies, 4 runs (8 atoms, 4×4×4 k-mesh): from 7 s (bands at 262 k-points) to 11 s (bands at 320 k-points) on 16 vCPUs, summing to 37 s.", "BoltzTraP2, band interpolation and Boltzmann transport (8 atoms, 5 bands, 695 irreducible k-points): 36 s on 4 vCPUs (Intel Xeon).", "Together these used 13 vCPU-minutes."]}}